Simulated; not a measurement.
{"title": "C(CH₃)₃* → H* + CH₂C(CH₃)₂(g), at two bonded surface atoms (Ga–C(CH₃)₃ and bare As) on GaAs(111)A-2×2", "sort": "β-hydride elimination", "process": "epitaxy on GaAs from the vapour, or its doping, pretreatment or contamination", "equation": "C(CH₃)₃* → H* + CH₂C(CH₃)₂(g)", "surface": "GaAs(111)A-2×2: one Ga vacancy in each 2×2 unit. It is clean but for the reacting site. The site is two bonded surface atoms (Ga and As), of which the first bears C(CH₃)₃ and the second nothing. In the equation, * marks a group on the surface.", "series": [{"series": "β-hydride elimination, as the reaction changes (crystal: GaAs; face: (111)A-2×2; cover of the other sites: none; site: two bonded surface atoms; other atom's group: nothing)", "what_changes": "the reaction", "here": "C(CH₃)₃* → H* + CH₂C(CH₃)₂(g), at two bonded surface atoms (Ga–C(CH₃)₃ and bare As)"}, {"series": "β-hydride elimination, as the face changes (reaction: C(CH₃)₃* → H* + CH₂C(CH₃)₂(g); crystal: GaAs; cover of the other sites: none; other atom's group: nothing)", "what_changes": "the face", "here": "(111)A-2×2, at two bonded surface atoms (Ga–C(CH₃)₃ and bare As)"}, {"series": "β-hydride elimination, as the crystal changes (reaction: C(CH₃)₃* → H* + CH₂C(CH₃)₂(g); face: (111)A-2×2; cover of the other sites: none; site: two bonded surface atoms; other atom's group: nothing)", "what_changes": "the crystal", "here": "GaAs, at two bonded surface atoms (Ga–C(CH₃)₃ and bare As)"}], "method": {"slab": "The slab has 8 atomic layers, and was built at the bulk's r²SCAN+rVV10 lattice constants. Its lowest two layers are held, as is the underside's ending of H on three dangling bonds in four. The top's reconstruction and cover were chosen, and weren't tested against others. For this record DFT relaxed all but the 33 held atoms of the slab's 115 (Ga₄₅As₄₈C₄H₁₈), in a periodic cell of 13.83 by 13.83 Å at 60° (1.66 nm²) that is 27.5 Å high.", "dft": "Plane-wave PAW DFT in our DFT code, with a cutoff of 510 eV (around which the plane waves fade out), a 2×2 mesh of k-points shifted from Γ by 0.5 and 0.5 of a step, Gaussian smearing of 0.02 eV and a dipole correction. Each gas is one molecule in a box, at the same cutoff. Structures were converged on r²SCAN+rVV10's own forces, to 0.03 eV/Å unless a doubt says otherwise, by our optimiser, in which a learned potential only chooses the next point. Each energy is then a single point with a search for lower electronic states, magnetic ones included. The values in HSE06-D3(BJ), rev-vdW-DF2 and RPBE are such single points on r²SCAN+rVV10's structures, and not those methods' own minima or saddles. RPBE has no dispersion term, so can put a state that dispersion binds, as it does a large adsorbed molecule, far too high.", "search": "Paths were searched with the potential PET-MAD (PET-MAD-S 1.6, learned from r²SCAN without spin), with D3(BJ) added. From 12 choices of reacting atoms it relaxed 99 poses with the bonds half made, tried to climb from 13 of them to saddles, and drove the bonds from 10 other starts, and found 4 paths, repeats included. The choices were of these sorts: the group's β H atom goes to the Ga atom that bore the alkyl; the group's β H atom goes to a surface As atom that is bonded to its site; the group's β H atom goes to a surface Ga atom that is two bonds from its site. One of the lowest paths was then tried in DFT. Each saddle has a negative curvature in DFT, and was followed down on both sides. A lower path, or another reaction altogether, may exist.", "zero_point_terms": "They are harmonic, from the vibrations of 19 atoms at and around the reacting bonds, with all the others held. Each is for r²SCAN+rVV10's own states, and needn't suit a method whose value is between others.", "warnings": "The optimiser's points go through the program's interface for dynamics, which can warn of a trajectory's energy whenever the search jumps to an unrelated structure. A real change of electronic state at a given structure shows against its single point, and is then listed as a doubt."}, "known_errors": ["Too few measurements were found to check this sort of step. Against 2 barriers to ethylene's leaving from ethyl groups on Si(001), with and without Ge, with zero-point terms added and the lowest of our mechanisms for each, r²SCAN+rVV10 was off by 0.06 eV on average (3% of their mean size), and too high in 1. On the same structures the error was 0.17 eV (9%) in HSE06-D3(BJ), 0.16 eV (8%) in rev-vdW-DF2, 0.59 eV (31%) in RPBE. Both references rest on desorption peaks with an assumed prefactor, and are uncertain by about 15%.", "In 94 random steps of this kind, a second search with two to four times the tries found a path more than 0.1 eV lower, or one with no barrier, in 6, where barriers averaged 1.0 eV. Six slower ones hadn't ended, and neither search can find a mechanism that wasn't among its routes.", "On our structures, mostly of non-metals, VASP's single points repeated 133 of r²SCAN+rVV10's barriers to 0.008 eV on average (1% of their mean size), and 159 reaction energies to 0.012 eV (1%). A finer k-mesh moved such values by under 0.01 eV on average (under 1%), and by 0.17 eV at most.", "Energies are electronic ones, extrapolated to no smearing, with no zero-point, thermal or entropy terms and no spin–orbit coupling. They hold for this slab and coverage, and the slab's size wasn't varied for this case."], "reacting_bonds": {"site_and_mechanism": "the group's β H atom goes to a surface As atom that is bonded to its site", "bonds_to_form": ["H115–As17"], "bonds_to_break": ["C112–H115"], "bonds_free_to_break_or_stay": ["Ga4–C112", "Ga4–C103"]}, "outcome": "One saddle was found on the path.", "values": [{"quantity": "barrier", "definition": "The energy of the saddle less that of the surface before the step.", "eV": {"r²SCAN+rVV10": 1.93, "HSE06-D3(BJ)": 1.83, "rev-vdW-DF2": 2.1, "RPBE": 2.17}, "agreement": "The slab's 3 methods with dispersion span 0.27 eV, or 14% of r²SCAN+rVV10's value.", "zero_point_term_to_add_eV": {"r²SCAN+rVV10": -0.19}}, {"quantity": "reverse barrier", "definition": "The energy of the saddle less that of the path's end.", "eV": {"r²SCAN+rVV10": 0.47, "HSE06-D3(BJ)": 0.49, "rev-vdW-DF2": 0.39, "RPBE": 0.46}, "agreement": "The slab's 3 methods with dispersion span 0.10 eV, or 21% of r²SCAN+rVV10's value.", "zero_point_term_to_add_eV": {"r²SCAN+rVV10": -0.03}}, {"quantity": "reaction energy", "definition": "The energy of the products apart less that of the surface before the step. It's negative where the step releases energy. The surface after was relaxed from this path's end, and may not be in its lowest form.", "eV": {"r²SCAN+rVV10": 1.84, "HSE06-D3(BJ)": 1.76, "rev-vdW-DF2": 1.84, "RPBE": 1.15}, "agreement": "The slab's 3 methods with dispersion agree on the sign, and span 0.08 eV, or 4% of r²SCAN+rVV10's value. RPBE, without dispersion, has the same sign as r²SCAN+rVV10.", "zero_point_term_to_add_eV": {"r²SCAN+rVV10": -0.14}}, {"quantity": "reaction energy to the lowest product found", "definition": "The same equation's energy, to the lowest product of a separate search over sites and conformers, which a learned potential proposed and DFT relaxed. No path to that product was calculated. This case's series take this value. Its route or site, before it relaxed: the group's β H atom goes to a surface Ga atom that is two bonds from its site. In it Ga2 is bonded to H114, As12, As11 and As14; Ga4 is bonded to As17, As13 and As14; H114 is bonded to Ga2.", "eV": {"r²SCAN+rVV10": 1.38, "HSE06-D3(BJ)": 1.49, "rev-vdW-DF2": 1.26, "RPBE": 0.54}, "agreement": "The slab's 3 methods with dispersion agree on the sign, and span 0.23 eV, or 17% of r²SCAN+rVV10's value. RPBE, without dispersion, has the same sign as r²SCAN+rVV10."}, {"quantity": "reaction energy before anything leaves", "definition": "The energy of the path's end less that of the surface before the step.", "eV": {"r²SCAN+rVV10": 1.46, "HSE06-D3(BJ)": 1.33, "rev-vdW-DF2": 1.71, "RPBE": 1.71}, "agreement": "The slab's 3 methods with dispersion agree on the sign, and span 0.38 eV, or 26% of r²SCAN+rVV10's value. RPBE, without dispersion, has the same sign as r²SCAN+rVV10.", "zero_point_term_to_add_eV": {"r²SCAN+rVV10": -0.16}}, {"quantity": "desorption energy of what leaves", "definition": "The energy of the products apart less that of the path's end. It includes the surface's relaxation afterwards, and no barrier to it was searched for.", "eV": {"r²SCAN+rVV10": 0.38, "HSE06-D3(BJ)": 0.42, "rev-vdW-DF2": 0.14, "RPBE": -0.55}, "agreement": "The slab's 3 methods with dispersion agree on the sign, and span 0.28 eV, or 74% of r²SCAN+rVV10's value. RPBE, without dispersion, has the opposite sign to r²SCAN+rVV10.", "zero_point_term_to_add_eV": {"r²SCAN+rVV10": 0.02}}], "rate_constants": {"about": "log₁₀ of rates in s⁻¹ over one saddle at one site, by harmonic transition-state theory. Each takes its method's energies, and r²SCAN+rVV10's quantum vibrations of the atoms that the zero-point terms cover, with those under 50 cm⁻¹ raised to that. The spread is that of the methods with dispersion. It isn't the whole error, since tunnelling, other paths, anharmonic motion and the other atoms' entropy are left out. None is given where a barrier is too low for the theory, or from a molecule that the method binds by under 3kT. They haven't been checked against measurements, and aren't rates of growth or etching.", "tables": [{"of": "From the surface before the step over the saddle.", "rates": [{"celsius": 400, "log10_per_second": {"r²SCAN+rVV10": -0.3, "HSE06-D3(BJ)": 0.5, "rev-vdW-DF2": -1.5, "RPBE": -2.1}, "spread_in_decades": 2.0}, {"celsius": 550, "log10_per_second": {"r²SCAN+rVV10": 2.1, "HSE06-D3(BJ)": 2.8, "rev-vdW-DF2": 1.1, "RPBE": 0.7}, "spread_in_decades": 1.7}, {"celsius": 700, "log10_per_second": {"r²SCAN+rVV10": 3.9, "HSE06-D3(BJ)": 4.4, "rev-vdW-DF2": 3.0, "RPBE": 2.6}, "spread_in_decades": 1.4}]}, {"of": "Backwards from the path's end over the saddle. The molecule can desorb instead, so this doesn't rank gases by how readily they react.", "rates": [{"celsius": 400, "log10_per_second": {"r²SCAN+rVV10": 9.1, "HSE06-D3(BJ)": 9.0, "rev-vdW-DF2": null, "RPBE": null}}, {"celsius": 550, "log10_per_second": {"r²SCAN+rVV10": 9.7, "HSE06-D3(BJ)": 9.6, "rev-vdW-DF2": null, "RPBE": null}}, {"celsius": 700, "log10_per_second": {"r²SCAN+rVV10": 10.1, "HSE06-D3(BJ)": 10.1, "rev-vdW-DF2": null, "RPBE": null}}]}]}, "notes": ["In HSE06-D3(BJ) the total moment of the surface before the step doesn't fit the number of electrons, since levels are partly filled over the k-points. A state with a gap may lie lower in that method."], "states": {"about": "All of these are r²SCAN+rVV10's, unless a key names another method. An atom's number is its place in the cell, and a bonded neighbour is any atom within about 1.3 times the sum of the covalent radii, which at a saddle can be a mere contact. Energies count from the surface before the step, with any arriving gas far away. An imaginary wavenumber is from DFT's curvature along a direction that the optimiser's model gave, so its size is a lower limit. Stiff vibrations are the harmonic ones above 1300 cm⁻¹, of the atoms around the reacting bonds alone. Atoms' moments are Hirshfeld's. A slab's gap and edges are those of the whole thin slab at its k-points, surface states and underside included, so they aren't the material's own. Those points omit Γ, so they can overstate even the slab's gap, and serve only to compare states. Where a molecule has no bound empty level, its LUMO is a state of its box. The dipole is the whole cell's, and is positive where its positive end is on top.", "in_order": [{"state": "the surface before the step", "is": "a minimum", "energy_eV": 0.0, "lengths_Å": {"H115–As17": 5.37, "C112–H115": 1.09, "Ga4–C112": 2.91, "Ga4–C103": 2.02}, "bonded_neighbours_Å": {"Ga4": "C103 2.02, As17 2.48, As13 2.50, As14 2.54", "As17": "Ga6 2.37, Ga29 2.44, Ga4 2.48", "C103": "C112 1.52, C108 1.52, C104 1.53, Ga4 2.02", "C112": "H115 1.09, H114 1.10, H113 1.10, C103 1.52", "H115": "C112 1.09"}, "bader_charges_e": {"Ga4": 0.86, "As17": -0.6, "C103": -0.24, "C112": 0.03, "H115": -0.01}, "gap_eV": {"r²SCAN+rVV10": 0.0, "HSE06-D3(BJ)": 0.0}, "dipole_e_Å": -0.08}, {"state": "the path's start", "is": "a minimum", "energy_eV": 0.0, "lengths_Å": {"H115–As17": 3.19, "C112–H115": 1.09, "Ga4–C112": 2.91, "Ga4–C103": 2.02}}, {"state": "the saddle", "is": "a saddle", "energy_eV": 1.93, "lengths_Å": {"H115–As17": 1.59, "C112–H115": 1.82, "Ga4–C112": 2.88, "Ga4–C103": 2.1}, "angles_deg": {"C112–H115–As17": 132}, "imaginary_wavenumber_per_cm": 765, "bonded_neighbours_Å": {"Ga4": "C103 2.10, As13 2.43, As17 2.44, As14 2.53", "As17": "H115 1.59, Ga6 2.39, Ga4 2.44, Ga29 2.45", "C103": "C112 1.46, C108 1.53, C104 1.53, Ga4 2.10", "C112": "H113 1.09, H114 1.09, C103 1.46", "H115": "As17 1.59"}, "bader_charges_e": {"Ga4": 0.84, "As17": -0.44, "C103": -0.21, "C112": -0.11, "H115": -0.07}, "moments_muB": {"cell": 1.0, "C112": 0.43, "As17": 0.14}, "gap_eV": {"r²SCAN+rVV10": 1.03, "HSE06-D3(BJ)": 1.45}, "dipole_e_Å": 0.13}, {"state": "the path's end", "is": "a minimum", "energy_eV": 1.46, "lengths_Å": {"H115–As17": 1.51, "C112–H115": 3.54, "Ga4–C112": 2.79, "Ga4–C103": 2.08}, "bonded_neighbours_Å": {"Ga4": "C103 2.08, As13 2.47, As14 2.49, As17 2.49", "As17": "H115 1.51, Ga6 2.40, Ga29 2.46, Ga4 2.49", "C103": "C112 1.44, C108 1.52, C104 1.53, Ga4 2.08", "C112": "H114 1.08, H113 1.08, C103 1.44", "H115": "As17 1.51"}, "bader_charges_e": {"Ga4": 0.86, "As17": -0.33, "C103": -0.21, "C112": -0.12, "H115": -0.17}, "moments_muB": {"cell": 1.0, "C112": 0.55}, "gap_eV": {"r²SCAN+rVV10": 0.73, "HSE06-D3(BJ)": 1.16}, "dipole_e_Å": 0.02}, {"state": "the surface after the step", "is": "a minimum", "lengths_Å": {"H115–As17": 1.51}, "stiff_vibrations_per_cm": [2149], "bonded_neighbours_Å": {"Ga4": "As13 2.46, As17 2.51, As14 2.52", "As17": "H115 1.51, Ga6 2.40, Ga29 2.47, Ga4 2.51", "H115": "As17 1.51"}, "bader_charges_e": {"Ga4": 0.48, "As17": -0.32, "H115": -0.17}, "moments_muB": {"cell": 1.0, "Ga4": 0.5}, "gap_eV": {"r²SCAN+rVV10": 0.84, "HSE06-D3(BJ)": 1.1}, "band_edges_from_the_vacuum_eV": {"r²SCAN+rVV10": {"highest_filled": -4.17, "lowest_empty": -3.33}, "HSE06-D3(BJ)": {"highest_filled": -4.2, "lowest_empty": -3.11}}, "dipole_e_Å": -0.01}, {"state": "the leaving gas", "is": "a molecule of C₄H₈", "bonded_neighbours_Å": {"C103": "C112 1.33, C104 1.50, C108 1.50", "C112": "H114 1.08, H113 1.08, C103 1.33"}, "bader_charges_e": {"C103": -0.01, "C112": -0.05}, "homo_lumo_gap_eV": {"r²SCAN+rVV10": 5.79, "HSE06-D3(BJ)": 6.18}}]}, "structures": {"about": "Positions in Å of the reacting groups and the atoms that hold them, with the vacuum along +z. The slab is periodic in its plane, so two bonded atoms may be printed a cell apart. The minima and saddles are r²SCAN+rVV10's.", "the path's start": "Ga4 9.32 3.98 18.13; Ga6 12.59 5.85 17.46; As13 10.23 1.79 17.38; As14 6.93 3.99 17.29; As17 10.24 6.15 17.37; Ga29 10.36 5.99 14.94; C103 9.20 3.99 20.15; C104 8.47 2.73 20.62; H105 8.42 2.71 21.72; H106 7.44 2.69 20.25; H107 8.98 1.82 20.29; C108 10.62 4.00 20.69; H109 10.62 4.00 21.79; H110 11.19 3.12 20.37; H111 11.17 4.89 20.37; C112 8.45 5.23 20.62; H113 7.42 5.24 20.24; H114 8.40 5.26 21.71; H115 8.94 6.15 20.28", "the saddle": "Ga4 9.35 3.84 18.05; Ga6 12.78 5.85 17.47; As13 10.24 1.66 17.45; As14 6.94 3.97 17.29; As17 10.40 5.88 17.21; Ga29 10.33 6.06 14.76; C103 9.34 4.41 20.06; C104 8.18 3.65 20.71; H105 8.20 3.78 21.80; H106 7.22 4.00 20.35; H107 8.25 2.57 20.51; C108 10.69 3.95 20.61; H109 10.78 4.19 21.68; H110 10.82 2.87 20.51; H111 11.53 4.43 20.10; C112 9.18 5.85 20.09; H113 8.19 6.29 20.05; H114 9.96 6.49 20.51; H115 9.72 6.54 18.49", "the path's end": "Ga4 9.20 3.86 18.16; Ga6 12.79 5.88 17.47; As13 10.23 1.74 17.43; As14 6.87 4.00 17.28; As17 10.40 5.85 17.25; Ga29 10.36 6.00 14.79; C103 9.11 4.08 20.22; C104 8.31 2.89 20.74; H105 8.28 2.90 21.83; H106 7.28 2.92 20.38; H107 8.76 1.94 20.43; C108 10.56 4.05 20.70; H109 10.60 4.11 21.79; H110 11.06 3.12 20.40; H111 11.14 4.89 20.30; C112 8.46 5.36 20.39; H113 7.38 5.43 20.43; H114 9.01 6.29 20.34; H115 9.95 7.19 17.76"}, "run_times": ["relaxations with the learned potential PET-MAD and D3(BJ) (115 atoms): 83 s on 8 vCPUs (Intel Xeon).", "search for the step's paths with the learned potential PET-MAD and D3(BJ) (115 atoms): 2,327 s on 16 vCPUs (AMD EPYC).", "r²SCAN+rVV10 relaxation in our DFT code, with the learned potential PET-MAD choosing the steps, 3 runs (103 to 115 atoms): 319 to 465 s each on 32 vCPUs (AMD EPYC, Intel Xeon).", "r²SCAN+rVV10 single point in our DFT code, with a search for lower electronic states, 6 runs (103 to 115 atoms): 209 to 598 s each on 32 vCPUs (AMD EPYC, Intel Xeon).", "r²SCAN+rVV10 search for saddles and their ends in our DFT code, with the learned potential PET-MAD choosing the steps (115 atoms): 2,345 s on 32 vCPUs (AMD EPYC).", "search for the lowest product with the learned potential PET-MAD and D3(BJ) (115 atoms): 183 s on 16 vCPUs (Intel Xeon).", "r²SCAN+rVV10 relaxation of a molecule in our DFT code, with the learned potential PET-MAD choosing the steps (12 atoms): 30 s on 8 vCPUs (AMD EPYC).", "r²SCAN+rVV10 single point of a molecule in our DFT code, with a search for lower electronic states (12 atoms): 91 s on 8 vCPUs (Intel Xeon).", "rev-vdW-DF2 single point in our DFT code, with a search for lower electronic states, 2 runs (103 to 115 atoms): 158 to 252 s each on 32 vCPUs (Intel Xeon).", "RPBE single point in our DFT code, with a search for lower electronic states, 2 runs (103 to 115 atoms): 232 to 270 s each on 32 vCPUs (AMD EPYC 9755, Intel Xeon).", "HSE06-D3(BJ) single point in our DFT code, with a search for lower electronic states, 2 runs (103 to 115 atoms): 39 to 43 s each on one H100.", "rev-vdW-DF2 single point of a molecule in our DFT code, with a search for lower electronic states (12 atoms): 16 s on 8 vCPUs (AMD EPYC).", "RPBE single point of a molecule in our DFT code, with a search for lower electronic states (12 atoms): 15 s on 8 vCPUs (AMD EPYC 9755).", "HSE06-D3(BJ) single point of a molecule in our DFT code, with a search for lower electronic states (12 atoms): 18 s on 8 vCPUs (AMD EPYC).", "rev-vdW-DF2 single points on 3 structures in our DFT code, with a search for lower electronic states (115 atoms): 472 s on 32 vCPUs (AMD EPYC).", "RPBE single points on 3 structures in our DFT code, with a search for lower electronic states (115 atoms): 558 s on 32 vCPUs (AMD EPYC).", "HSE06-D3(BJ) single points on 3 structures in our DFT code, with a search for lower electronic states (115 atoms): 107 s on one H100.", "r²SCAN+rVV10 force constants by finite differences in our DFT code, 4 runs (103 to 115 atoms): 1,600 to 10,324 s each on 32 vCPUs (AMD EPYC, Intel Xeon).", "r²SCAN+rVV10 force constants by finite differences in our DFT code (12 atoms): 166 s on 8 vCPUs (AMD EPYC)."]}